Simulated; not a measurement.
{"formula": "TlYTe2", "space_group": "R-3m", "property": "spin–orbit splittings at the band edges", "method": {"name": "r²SCAN with spin–orbit coupling", "program": "dft", "known_error": "In our tests on 11 semiconductors with no atom heavier than tellurium, r²SCAN's split-off energies were typically 5% under the measured ones (in Carrier and Wei, arXiv:cond-mat/0403409), while its gaps are usually too narrow, and its spin splittings have had only one test against measurement (Sakano et al., arXiv:1205.3005)."}, "notes": ["The bands, and so the gap, were made self-consistent with spin–orbit coupling, with no atom moved.", "The crystal has an inversion, which with time reversal keeps every level twofold, so no band's spins are split.", "Coordinates of k are in the reciprocal axes of the conventional cell.", "The remaining notes are on the crystal's structure and ground state.", "Without spin–orbit coupling, a narrow gap in r²SCAN+rVV10 of a compound of Sb, Te, Hg or Tl can be too wide as well as too narrow.", "With spin–orbit coupling a gap in r²SCAN+rVV10 is usually too narrow, so it needn't be nearer the real one than the gap without."], "structure": {"cell": {"a": 4.414, "c": 24.259}, "sites": [["Tl", "3a", 0, 0, 0], ["Y", "3b", 0, 0, 0.5], ["Te", "6c", 0, 0, 0.2386]], "relaxed_in": "r²SCAN+rVV10", "starting_structure": "a calculated one from the Materials Project"}, "values": {"r²SCAN_gap_without_the_coupling_eV": 0.81, "r²SCAN_gap_with_the_coupling_eV": 0.69, "valence_top_at": "zone-boundary point k = (0, 0, 1.5)", "conduction_bottom_at": "near k = (0, 0.47, 1.28)", "valence_spin_splitting_meV": 0, "valence_spin_splitting_coefficient_α_eV_Å": 0, "conduction_spin_splitting_meV": 0, "conduction_spin_splitting_coefficient_α_eV_Å": 0}, "ground_state": {"method": "r²SCAN+rVV10", "program": "dft", "energy_above_hull_meV_per_atom": 0, "magnetic_order": "none"}, "notes_on_the_results": {"notes": ["Without the coupling, the valence edge at the zone-boundary point k = (0, 0, 1.5) has three levels within 1.01 eV. With it, the second pair of levels there lies 840 meV lower than the first, and the third 1.54 eV lower. The closest fit to one threefold level has a split-off energy of 877 meV. That doesn't count as a value, since levels so far apart may be unrelated, and fit by chance.", "Without the coupling, the conduction edge isn't a threefold level that lies clear of the other bands, so it gets no split-off energy."]}, "run_times": {"this_property": ["r²SCAN single point, 2 runs (4 atoms): 5 s (75 k-points) and 7 s (338 k-points) on 4 vCPUs (AMD EPYC).", "r²SCAN single point with band energies, 2 runs (4 atoms, 196 k-points): 8 s (bands at 8 k-points) and 13 s (bands at 99 k-points) on 4 vCPUs (AMD EPYC).", "r²SCAN+SOC single point with band energies (4 atoms, 108 k-points, with a search for the band edges over many further k-points): 5 s on 16 vCPUs (AMD EPYC).", "Together these used 3.5 vCPU-minutes."]}}